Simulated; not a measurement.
{"formula": "Ni5S4", "space_group": "I-42m", "property": "orbital make-up of the electronic states", "method": {"name": "r²SCAN, with Löwdin's projections of the states", "program": "our DFT code", "known_error": "In our tests on 61 crystals, our DFT code and VASP agreed within 0.05 eV on a centre and 1 point on a share nine times in ten, but another choice of orbitals often changes a share by 10 to 60% of itself, and typically moves a centre by 0.1 eV, or by 0.3 for an early metal's d and 0.7 for a metal's p."}, "notes": ["Our DFT code projects the states on free atoms' orbitals, made orthogonal by Löwdin's method, and our own script averages over energy, so counts and shares are approximate.", "A shell's centre is the mean energy of the middle 80% of its filled states, over all its element's atoms, and its marks are the means around their 10% and 90% points. Its count includes its share of the bonds, so a formally empty shell has one too.", "Energies are from the Fermi level, and states are counted down to −12 eV, or −17 for S 3p. A shell may have gaps between its marks, so its centre is a mean and needn't be a level. Weight in a distant band can pull a mark far out, and the centre too.", "Densities of states are of both spins, and are converged to about 5%, except beside narrow peaks and in dips. Those at the Fermi level are averaged over about 0.1 eV, so beside a steep edge they take in its tail.", "The rest of the states lies in shells that aren't named, such as most elements' outer s, or in no orbital, as between the atoms. Most metals' empty p shells aren't projected on, so their neighbours' counts and shares take in part of that weight."], "caution": "The crystal's structure or ground state is in some doubt; see the notes after the results.", "structure": {"cell": {"a": 4.998, "c": 10.398}, "sites": [["Ni", "2a", 0, 0, 0], ["Ni", "4c", 0, 0.5, 0], ["Ni", "4e", 0, 0, 0.2347], ["S", "8i", 0.2349, 0.2349, 0.3724]], "relaxed_in": "r²SCAN", "starting_structure": "a calculated one from the Alexandria database"}, "values": {"filled_shells": {"Ni 3d": {"electrons_per_atom": 8.7, "centre_eV": -2.21, "lower_mark_eV": -4.8, "upper_mark_eV": -0.7}, "S 3p": {"electrons_per_atom": 4.6, "centre_eV": -5.15, "lower_mark_eV": -6.9, "upper_mark_eV": -1.4}}, "states_at_the_fermi_level_per_eV_per_atom": 0.82, "mean_states_per_eV_per_atom_in_ranges_from_the_fermi_level": {"−1.5 to 0 eV": 1.07, "−0.3 to 0 eV": 0.86, "0 to 0.3 eV": 0.75, "0 to 1.5 eV": 0.58}, "shares_at_the_fermi_level_percent": {"Ni 3d": 64, "S 3p": 30, "the rest": 6}, "states_at_the_fermi_level_per_eV_per_atom_of_its_element": {"Ni 3d": 0.95, "S 3p": 0.56}}, "ground_state": {"method": "r²SCAN", "program": "our DFT code", "energy_above_hull_meV_per_atom": 62, "magnetic_order": "ferromagnetic", "kind_of_order_is_decided_in_this_method": false}, "notes_on_the_results": {"notes": ["Within 1.5 eV of the Fermi level the density of states, per eV and atom and averaged over about 0.1 eV, is highest (1.43) at −1.25 eV. Within 1.5 eV of the Fermi level it is lowest (0.13) at the upper end of that range.", "The remaining notes are on the crystal's structure and ground state.", "The magnetic order is undecided, since the lowest states are too close to rank with confidence. DFT often gives a metal weak moments that the real one lacks, so this one's may not be real."]}, "run_times": {"this_property": ["Our DFT code, r²SCAN single point with density of states, 2 runs (9 atoms, 15×15×15 k-mesh for the density of states, spin-polarised): 64 s (8×8×8 k-mesh) and 2.1 min (12×12×12 k-mesh) on 16 vCPUs (AMD EPYC)."]}}